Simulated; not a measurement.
{"formula": "Pd2P2O7", "space_group": "C2/c", "property": "relaxed structure and formation energy", "method": {"name": "r²SCAN", "program": "dft", "known_error": "On oxides and halides in our tests, it missed measured formation enthalpies by 0.07 eV per atom and volumes by 1% on average. Its competing phases and elements may have used any of our builds. Put on one zero, their energies agreed within 0.13 meV per atom in nine of ten, but about one magnetic run in fifty ended in another state."}, "notes": ["A learned potential took the relaxation's first steps, and DFT finished it. No distortion of lower symmetry was looked for, except any that an order of spins or orbitals brings, so the crystal may be unstable against one.", "The hull is built from a list of measured and predicted phases of these elements, in the same method. Most of those were relaxed by a learned potential and then loosely by DFT, which in a few left the potential's cell as it was.", "In our tests the cohesive energies of 22 transition metals missed by 0.4 eV per atom on average, and a compound carries its elements' errors in proportion.", "A label such as Pd1 counts that element's sites, in the structure's order.", "The formation energy is relative to fcc Pd (ferromagnetic in r²SCAN, unlike the real metal; the moments lower that metal by about 10 meV per Pd atom), black P (measured enthalpies usually start from red P or else from white P, which lies higher) and O₂ molecules.", "In our tests on compounds of Rh, Ir, Pd, Pt or Au with oxygen or a halogen, the gap in r²SCAN was typically 30 to 50% narrower than HSE06's, which may itself be too wide."], "values": {"formation_energy_eV_per_atom": -1.638, "energy_above_hull_meV_per_atom": 0, "cohesive_energy_eV_per_atom": 4.81, "band_gap_eV": 1.17, "gap_is_direct": false, "least_direct_gap_eV": 1.26, "density_g_per_cm3": 4.61, "volume_Å3_per_atom": 12.67, "magnetic_order": "none", "dimensions_of_bonding": 3, "is_polar": false, "nearest_neighbours_Å": {"P–O": 1.5, "Pd–O": 2.0}, "neighbours": {"Pd1 and Pd2": "4 O at 2.00 to 2.06 Å [PdO₄ square, angles 86 to 94°]", "P": "4 O at 1.50 to 1.61 Å", "O1": "2 P at 1.61 Å (126° apart)", "O2": "1 P at 1.57 Å and 2 Pd at 2.05 and 2.06 Å", "O3 and O4": "1 P at 1.50 to 1.51 Å and 1 Pd at 2.00 to 2.01 Å (P–O–Pd 128 to 131°)"}, "shortest_distances_of_other_pairs_Å": {"Pd–Pd": 3.56}, "lowest_mixture_of_other_formulas": [{"formula": "PdP2O6", "space_group": "Pmna", "share_of_atoms": 0.818, "formation_energy_eV_per_atom": -1.869, "structure_is_from": "the Materials Project"}, {"formula": "PdO", "space_group": "P4_2/mmc", "share_of_atoms": 0.182, "formation_energy_eV_per_atom": -0.586, "structure_is_from": "the Materials Project"}], "energy_above_that_mixture_meV_per_atom": -2}, "structure": {"cell": {"a": 13.193, "b": 5.321, "c": 8.016, "beta": 97.72}, "sites": [["Pd", "4a", 0, 0, 0], ["Pd", "4c", 0.25, 0.25, 0], ["P", "8f", 0.1094, 0.3758, 0.2686], ["O", "4e", 0, 0.5136, 0.25], ["O", "8f", 0.1116, 0.2509, 0.0917], ["O", "8f", 0.1129, 0.1894, 0.4113], ["O", "8f", 0.1902, 0.424, 0.788]], "relaxed_in": "r²SCAN", "before_relaxation": {"source": "a calculated one from the Materials Project", "space_group": "C2/c", "cell": {"a": 13.184, "b": 5.284, "c": 8.029, "beta": 97.64}, "sites": [["Pd", "4a", 0, 0, 0], ["Pd", "4c", 0.25, 0.25, 0], ["P", "8f", 0.1093, 0.3774, 0.2677], ["O", "4e", 0, 0.5149, 0.25], ["O", "8f", 0.1115, 0.2528, 0.0912], ["O", "8f", 0.1127, 0.1888, 0.4091], ["O", "8f", 0.19, 0.4215, 0.7875]]}}, "notes_on_the_results": {"notes": ["Through its 4 O, each Pd shares corners with 2 Pd (Pd–O–Pd 120°) and 4 P. Through its 4 O, P shares corners with 4 Pd and 1 P (P–O–P 126°).", "Learned potentials relaxed some other structures of this formula and put them higher, and DFT didn't calculate them, so one may still be lower. The nearest are in space groups C2/m and P2_1/c, and are estimated to lie about 55 and 100 meV per atom higher.", "The relaxed crystal is itself among the listed phases, one from the Materials Project, and the Materials Project or the COD lists a sample in its space group.", "No moments survive from a start with parallel spins.", "The band gap is indirect, from a point near k = (1, 0.34, 0) to a point near k = (0.54, 0, −0.33). The least direct gap lies at a point near k = (0.61, 0, −0.3). Here k is in the reciprocal axes of the conventional cell."]}, "run_times": {"relaxation_and_ground_state": ["The learned potential PET-MAD, first guess at the structure, which DFT may not use (22 atoms): 14 s on 4 vCPUs (AMD EPYC).", "r²SCAN single point (22 atoms, 36 k-points, spin-polarised): 18 s on 4 vCPUs (AMD EPYC).", "r²SCAN single point (22 atoms, 162 k-points): 11 s on 16 vCPUs (AMD EPYC).", "r²SCAN relaxation (22 atoms, 36 k-points, 7 steps): 8 s on 16 vCPUs (AMD EPYC).", "r²SCAN single point with band energies, 2 runs (22 atoms, 36 k-points): 7 s (bands at 29 k-points) and 11 s (bands at 88 k-points) on 16 vCPUs (AMD EPYC).", "r²SCAN single point with band energies (22 atoms, 36 k-points, bands at 10 k-points): 9 s on 4 vCPUs (AMD EPYC).", "Together these used 13 vCPU-minutes."]}}